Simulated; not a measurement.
{"formula": "ZnSeO3", "space_group": "Pnma", "property": "point defect", "of": {"defect": "F on O's site", "site": ["O", "8d", 0.1878, 0.0777, 0.3679]}, "method": {"name": "r²SCAN supercell at one k-point, searched from several starting structures in PBEsol, corrected for its size, and set against HSE06's band edges", "program": "VASP 6.6.1, with our DFT code for the band edges and the permittivity, and pydefect 0.10.1 for the correction"}, "notes": ["Charges from +1 to −1 were calculated, in a supercell of 80 atoms whose images lie 10.1 Å apart. There, at one mean-value k-point, away from Γ, VASP relaxed twelve defect structures with PBEsol, and then, with r²SCAN, the best at each charge that the defect held. A relaxation stops, often at its first step in the second functional, once it is predicted to gain under 4 meV more in the first or 8 meV in the second, and that gain is counted. One that runs out of steps may have up to 50 meV left. The size correction (after Kumagai and Oba) uses a static permittivity of 10 to 21 by axis. Of two sites it is on the one that is lowest at a charge of +1, by 0.24 eV in PBEsol. Its other charges were started only there, and on another site its levels may differ.", "The remaining notes are on the crystal's structure and ground state.", "A real form can lie above another if it is made at high pressure or temperature. DFT can also misrank two forms, as r²SCAN puts rutile above anatase, and hcp Co above bcc.", "The gap in r²SCAN is typically 20 to 30% too narrow, by our tests."], "caution": "Some of these results are doubtful; see the notes after them.", "values": {"host_band_gap_eV": 5.18, "stable_charges": [1, 0, -1], "transition_levels": [{"charges": "+1/0", "above_valence_band_eV": 2.54, "below_conduction_band_eV": 2.64}, {"charges": "0/-1", "above_valence_band_eV": 3.29, "below_conduction_band_eV": 1.88}], "formation_energy_with_fermi_level_at_valence_band_top_eV": {"+1": -0.85, "0": 1.69, "-1": 4.98}, "formation_energy_with_fermi_level_in_mid_gap_eV": 1.69, "growth_for_these_energies": {"favours_the_defect": "most", "chemical_potentials_from_elements_at_0_K_eV": {"F": -3.02, "O": -1.2}, "in_equilibrium_with": ["elemental Se", "solid Zn₂Se₃O₈ (structure by analogy)", "solid Zn₂(SeO₃)F₂"]}, "unpaired_electrons": {"+1": 0, "0": 1, "-1": 0}, "capture_of_a_carrier": {"charge_before": 1, "captures": "electron", "zero_phonon_line_eV": 2.64, "relaxation_energy_eV": 1.71, "mean_phonon_energy_meV": 44, "huang_rhys_factor": 38.6, "classical_barrier_to_nonradiative_capture_eV": 0.12, "emission_peak_if_radiative_eV": 0.93, "emission_width_at_300_K_eV": 0.78}}, "structure": {"cell": {"a": 5.929, "b": 7.661, "c": 5.046}, "sites": [["Zn", "4a", 0, 0, 0], ["Se", "4c", 0.0271, 0.25, 0.484], ["O", "4c", 0.0743, 0.25, 0.8203], ["O", "8d", 0.1878, 0.0777, 0.3679]], "relaxed_in": "r²SCAN", "starting_structure": "a calculated one from the Materials Project"}, "ground_state": {"method": "r²SCAN", "program": "our DFT code", "energy_above_hull_meV_per_atom": 44, "magnetic_order": "none"}, "notes_on_the_results": {"notes": ["Aligned by the mean electrostatic potential, HSE06's valence-band top lies 0.59 eV below r²SCAN's, and its conduction-band bottom 0.41 eV above r²SCAN's, whose gap is 4.18 eV with the supercell's settings. Unless it is said below, a deep level stays put while those edges move, so its depth changes by that edge's shift.", "At a charge of +1, it has 1 Se at 2.04 Å and 2 Zn at 2.20 to 2.40 Å, where O had 1 Se at 1.73 Å and 2 Zn at 2.06 to 2.25 Å. At a charge of 0, with one unpaired electron and 61% of the atoms' spin on one Se, it has 2 Zn at 1.98 to 2.13 Å, where O had 1 Se at 1.73 Å and 2 Zn at 2.06 to 2.25 Å (of which 1 Se is now 2.48 Å away), and lies 0.4 Å off the site. At a charge of −1, it has 2 Zn at 1.94 to 2.13 Å, where O had 1 Se at 1.73 Å and 1 Zn at 2.06 Å (of which 1 Se is now 2.38 Å away), and lies 0.8 Å off the site.", "At a charge of +1 the defect can capture an electron from the conduction-band bottom, which frees 2.64 eV. The atoms then move, by 3.7 amu^½ Å in mass-weighted distance, and give 1.71 eV to phonons, so the emission peaks at 0.93 eV. Of that relaxation, 0.30 eV is the correction for the cell's size, mostly for the ions' polarisation beyond it. The motion and its forces are only those within the cell. By the forces that set off that motion, the phonons' mean energy is 44 meV, and so the Huang–Rhys factor is 39. That makes the band 0.65 eV wide at half its height in the cold, and 0.78 eV at 300 K. The two states' parabolas cross 0.12 eV up, which is the classical barrier to capture without light. Any error in HSE06's gap passes into these energies. Stiff modes rule the phonons' mean energy, so the Huang–Rhys factor is a lower bound. The electron is taken from its band's edge, though by this method it first traps itself in this crystal, by 1.12 eV, which would lower the zero-phonon line by as much. In our tests in GaN, this method's emission peaks were 0.15 to 0.9 eV too low.", "F₂ and O₂ are taken as no richer than at 1000 K and 1 bar, and all else is at 0 K. With the Fermi level less than 0.85 eV above the valence-band top, or less than 0.20 eV below the conduction-band bottom, its energy is below zero, so it would form until it had pushed the Fermi level back. The supercell's shape and volume were held, and the strain around this F reaches its images, so the formation energies may be too high or too low.", "Only the nearest neighbours are listed, so longer bonds may be left out. HSE06 often makes so wide a gap too narrow, by a few tenths of an eV or, in the widest, by over 2 eV, so levels may lie further from one edge or both than is given, and one just inside the true gap may be missed. The edges' error also passes into the formation energies of charged states, and of those with a shallow or localised carrier.", "The remaining notes are on the crystal's structure and ground state.", "The crystal lies 44 meV per atom above another structure of this formula, a measured one (COD 9017370) in space group Pbca."], "on_the_method": {"known_error": "Twenty donors' levels were 0.15 eV from measured ones on average, but the seven deeper than 0.1 eV were 0.4 off and the worst 1.4; formation energies were 0.5 eV off for Schottky and Frenkel pairs, nearly all in halides, and a like calculation of neutral oxygen vacancies was 0.8 eV off."}}, "run_times": {"this_property": ["Our DFT code, r²SCAN single point (20 atoms, 54 k-points): 9 s on 4 vCPUs (Intel Xeon 6975P-C).", "Our DFT code, HSE06 single point with band energies (20 atoms, 24 k-points, bands at 3 k-points): 77 s on 16 vCPUs (Intel Xeon).", "Our DFT code, r²SCAN single point with band energies (20 atoms, 96 k-points, bands at 4 k-points): 12 s on 4 vCPUs (Intel Xeon).", "Our DFT code, r²SCAN DFPT Γ-point phonons, permittivity and Born charges with their ground state (20 atoms, 54 k-points, further k-points of its own for the field's response): 56 s on 16 vCPUs (AMD EPYC).", "pydefect, finite-size charge corrections, 12 runs: 2 to 3 s each on 4 vCPUs (AMD EPYC), summing to 28 s.", "Its runs, timed or not, include those on the perfect crystal, and any on an element, but not those behind its hull of competing phases."]}}